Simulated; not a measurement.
{"material": "amorphous Zr₀.₉Er₀.₁O₁.₆₇N₀.₁₉ on GaN", "family": "amorphous insulators on GaN and silicon carbide", "design": {"channel": "GaN", "host": "Zr", "guest": "Er", "share": 0.1, "nitrogen": 0.1}, "what": "one periodic stack of amorphous Zr₀.₉Er₀.₁O₁.₆₇N₀.₁₉ and GaN(0001), with two interfaces", "formula": "Er4Ga120Zr34H18N128O71", "method": "Quenched from the melt with the learned potential PET-MAD, and partly relaxed in r²SCAN (our DFT code) with the channel's inner planes held. The barriers use this stack's line-up, HSE06 edges for the channel, and dielectric-dependent PBE0 edges for the vibrating glass. The channel is two mirrored halves, whose backs are capped with hydrogen and face each other across a gap.", "check_against_measurements": {"summary": "Barriers for holes were compared with 18 photoemission values from three groups, mostly of simple oxides on GaN. A change of insulator within one group's values was 0.63 eV off, against 1.03 eV for predicting no change, but among the metal oxides alone it was hardly better than predicting no change. Barriers for electrons failed the same check (1.6 eV off, no better than no change), and oxynitrides, the interface's own dipole and the other properties are unchecked.", "properties": {"barrier for holes": {"bar": "missed, with an error in a change of 0.63 eV, where 0.5 was allowed and predicting no change gives 1.03", "least_change_taken_as_resolved": "0.65 eV"}}, "failed": {"barrier for electrons": "an error in a change of 1.63 eV, against a bar of 0.50 and 1.60 for predicting no change"}}, "known_limit": "Against 12 measured cases on GaN and SiC, ten of this method's conduction edges were within about 0.8 eV, as often high as low. MgO's was about 3 eV too low, and that of an oxide of Al and Ti 1.5 eV too high. So a change in the barrier for electrons between insulators was no better than predicting none. Where our DFT code holds a lanthanide's 4f shell in the core, it uses pslibrary's PAW files with an added f projector. That projector was set by agreement with VASP, so a repeat in VASP isn't wholly independent.", "caveats": ["The learned potential treated Er as Y. DFT has Er with its 4f shell in the core, so the edges leave out any 4f levels.", "By our own rule, a cell is partly crystallised if its cations' strongest Bragg peak is over half a perfect crystal's. Glassy ones have 0.15 to 0.4 of it, and some lie between.", "The hybrid's gaps of these glasses can miss those of real films by about 2 eV either way. Silica's is 9.9 eV against a measured 8.9 (Afanas'ev and Stesmans, 2000), and MgO's barriers on GaN are 2.3 eV for holes and 0.1 for electrons, against a measured 1.2 and 2.8 (Supardan and colleagues, 2019)."], "against_photoemission": "This very pair wasn't compared. In the check's ZrO₂ on GaN, the insulator's conduction edge over the channel's valence edge is 0.32 eV below one group's measured value, and the barrier for holes is 0.75 eV above one group's measured value. Nitrogen moves the valence edge, and this design may miss by another amount.", "quench_ps": 13.8, "partly_crystallised": false, "strongest_bragg_peak_of_the_cations": 0.38, "barriers_ev": {"electrons": 1.072, "holes": 0.371}, "r2scan_gap_at_one_k_point_ev": 2.067, "largest_force_left_ev_angstrom": 0.041, "structure_from_learned_potential": {"lattice_angstrom": [[9.567, 5.524, 0.0], [-9.567, 5.524, 0.0], [0.0, 0.0, 45.08]], "sites_fractional": [["Ga", 0.0011, 0.5005, 0.6205], ["Ga", 0.1664, 0.8298, 0.621], ["Ga", 0.0015, 0.0068, 0.6214], ["Ga", 0.1657, 0.3366, 0.6235], ["Ga", 0.3418, 0.6695, 0.6209], ["Ga", 0.3317, 0.1673, 0.623], ["Ga", 0.4988, 0.4964, 0.6245], ["Ga", 0.6693, 0.8342, 0.6212], ["Ga", 0.5032, 0.0036, 0.6218], ["Ga", 0.6685, 0.338, 0.6222], ["Ga", 0.8353, 0.6708, 0.6198], ["Ga", 0.8331, 0.1683, 0.6227], ["N", 0.1709, 0.6656, 0.6075], ["N", 0.3336, 0.0006, 0.6087], ["N", 0.1685, 0.1713, 0.6085], ["N", 0.3351, 0.4991, 0.6087], ["N", 0.5048, 0.8382, 0.6077], ["N", 0.4994, 0.3318, 0.6086], ["N", 0.6638, 0.6638, 0.6084], ["N", 0.8334, 0.0024, 0.6076], ["N", 0.6676, 0.1705, 0.6081], ["N", 0.8353, 0.5034, 0.6076], ["N", 0.0035, 0.8391, 0.6079], ["N", 0.999, 0.3336, 0.6079], ["Ga", 0.1674, 0.6665, 0.5643], ["Ga", 0.3337, 0.0006, 0.565], ["Ga", 0.1674, 0.1677, 0.565], ["Ga", 0.3336, 0.4992, 0.5652], ["Ga", 0.5007, 0.8343, 0.5644], ["Ga", 0.4999, 0.3331, 0.5652], ["Ga", 0.6652, 0.6655, 0.5648], ["Ga", 0.8332, 0.0006, 0.5645], ["Ga", 0.667, 0.1673, 0.5649], ["Ga", 0.8333, 0.4999, 0.5643], ["Ga", 0.0009, 0.8347, 0.5644], ["Ga", 0.0001, 0.333, 0.5647], ["N", 0.0, 0.5, 0.5506], ["N", 0.1667, 0.8333, 0.5506], ["N", 0.0, 0.0, 0.5506], ["N", 0.1667, 0.3333, 0.5506], ["N", 0.3333, 0.6667, 0.5506], ["N", 0.3333, 0.1667, 0.5506], ["N", 0.5, 0.5, 0.5506], ["N", 0.6667, 0.8333, 0.5506], ["N", 0.5, 0.0, 0.5506], ["N", 0.6667, 0.3333, 0.5506], ["N", 0.8333, 0.6667, 0.5506], ["N", 0.8333, 0.1667, 0.5506], ["Ga", 0.0, 0.5, 0.5072], ["Ga", 0.1667, 0.8333, 0.5072], ["Ga", 0.0, 0.0, 0.5072], ["Ga", 0.1667, 0.3333, 0.5072], ["Ga", 0.3333, 0.6667, 0.5072], ["Ga", 0.3333, 0.1667, 0.5072], ["Ga", 0.5, 0.5, 0.5072], ["Ga", 0.6667, 0.8333, 0.5072], ["Ga", 0.5, 0.0, 0.5072], ["Ga", 0.6667, 0.3333, 0.5072], ["Ga", 0.8333, 0.6667, 0.5072], ["Ga", 0.8333, 0.1667, 0.5072], ["N", 0.1667, 0.6667, 0.493], ["N", 0.3333, 1.0, 0.493], ["N", 0.1667, 0.1667, 0.493], ["N", 0.3333, 0.5, 0.493], ["N", 0.5, 0.8333, 0.493], ["N", 0.5, 0.3333, 0.493], ["N", 0.6667, 0.6667, 0.493], ["N", 0.8333, 1.0, 0.493], ["N", 0.6667, 0.1667, 0.493], ["N", 0.8333, 0.5, 0.493], ["N", 0.0, 0.8333, 0.493], ["N", 1.0, 0.3333, 0.493], ["Ga", 0.1667, 0.6667, 0.4496], ["Ga", 0.3333, 1.0, 0.4496], ["Ga", 0.1667, 0.1667, 0.4496], ["Ga", 0.3333, 0.5, 0.4496], ["Ga", 0.5, 0.8333, 0.4496], ["Ga", 0.5, 0.3333, 0.4496], ["Ga", 0.6667, 0.6667, 0.4496], ["Ga", 0.8333, 1.0, 0.4496], ["Ga", 0.6667, 0.1667, 0.4496], ["Ga", 0.8333, 0.5, 0.4496], ["Ga", 0.0, 0.8333, 0.4496], ["Ga", 1.0, 0.3333, 0.4496], ["N", 0.0, 0.5, 0.4354], ["N", 0.1667, 0.8333, 0.4354], ["N", 0.0, 0.0, 0.4354], ["N", 0.1667, 0.3333, 0.4354], ["N", 0.3333, 0.6667, 0.4354], ["N", 0.3333, 0.1667, 0.4354], ["N", 0.5, 0.5, 0.4354], ["N", 0.6667, 0.8333, 0.4354], ["N", 0.5, 0.0, 0.4354], ["N", 0.6667, 0.3333, 0.4354], ["N", 0.8333, 0.6667, 0.4354], ["N", 0.8333, 0.1667, 0.4354], ["Ga", 0.0, 0.5, 0.3919], ["Ga", 0.1667, 0.8333, 0.3919], ["Ga", 0.0, 0.0, 0.3919], ["Ga", 0.1667, 0.3333, 0.3919], ["Ga", 0.3333, 0.6667, 0.3919], ["Ga", 0.3333, 0.1667, 0.3919], ["Ga", 0.5, 0.5, 0.3919], ["Ga", 0.6667, 0.8333, 0.3919], ["Ga", 0.5, 0.0, 0.3919], ["Ga", 0.6667, 0.3333, 0.3919], ["Ga", 0.8333, 0.6667, 0.3919], ["Ga", 0.8333, 0.1667, 0.3919], ["N", 0.1667, 0.6667, 0.3777], ["N", 0.3333, 1.0, 0.3777], ["N", 0.1667, 0.1667, 0.3777], ["N", 0.3333, 0.5, 0.3777], ["N", 0.5, 0.8333, 0.3777], ["N", 0.5, 0.3333, 0.3777], ["N", 0.6667, 0.6667, 0.3777], ["N", 0.8333, 1.0, 0.3777], ["N", 0.6667, 0.1667, 0.3777], ["N", 0.8333, 0.5, 0.3777], ["N", 0.0, 0.8333, 0.3777], ["N", 1.0, 0.3333, 0.3777], ["H", 0.3333, 1.0, 0.3551], ["H", 0.1667, 0.1667, 0.3551], ["H", 0.3333, 0.5, 0.3551], ["H", 0.5, 0.8333, 0.3551], ["H", 0.6667, 0.6667, 0.3551], ["H", 0.6667, 0.1667, 0.3551], ["H", 0.8333, 0.5, 0.3551], ["H", 0.0, 0.8333, 0.3551], ["H", 1.0, 0.3333, 0.3551], ["Ga", 0.0059, 0.5006, 0.0007], ["Ga", 0.1682, 0.8328, 0.9997], ["Ga", 0.998, 0.9939, 0.9981], ["Ga", 0.1746, 0.3317, 0.9997], ["Ga", 0.3364, 0.6642, 0.0021], ["Ga", 0.34, 0.1643, 0.999], ["Ga", 0.506, 0.501, 0.9999], ["Ga", 0.6693, 0.8314, 0.0007], ["Ga", 0.5023, 0.994, 0.0013], ["Ga", 0.6711, 0.3284, 0.0015], ["Ga", 0.8381, 0.6612, 0.0013], ["Ga", 0.8397, 0.1678, 1.0], ["N", 0.1701, 0.668, 0.0145], ["N", 0.3349, 0.9975, 0.0139], ["N", 0.1686, 0.1611, 0.0121], ["N", 0.3375, 0.497, 0.0145], ["N", 0.5028, 0.8294, 0.0154], ["N", 0.5044, 0.333, 0.0139], ["N", 0.6722, 0.6653, 0.014], ["N", 0.8363, 0.9993, 0.0138], ["N", 0.6709, 0.1621, 0.0147], ["N", 0.8375, 0.4947, 0.015], ["N", 0.0022, 0.832, 0.0142], ["N", 0.0081, 0.334, 0.0139], ["Ga", 0.1669, 0.6672, 0.0578], ["Ga", 0.3332, 0.9997, 0.0574], ["Ga", 0.1667, 0.1655, 0.0567], ["Ga", 0.3337, 0.4992, 0.0578], ["Ga", 0.5006, 0.8331, 0.0582], ["Ga", 0.5004, 0.3334, 0.0574], ["Ga", 0.6672, 0.6664, 0.0576], ["Ga", 0.8341, 0.0001, 0.0573], ["Ga", 0.6675, 0.166, 0.0578], ["Ga", 0.8339, 0.4993, 0.0581], ["Ga", 0.0006, 0.8338, 0.0575], ["Ga", 0.0011, 0.3335, 0.0575], ["N", 0.0, 0.5, 0.0718], ["N", 0.1667, 0.8333, 0.0718], ["N", 0.0, 0.0, 0.0718], ["N", 0.1667, 0.3333, 0.0718], ["N", 0.3333, 0.6667, 0.0718], ["N", 0.3333, 0.1667, 0.0718], ["N", 0.5, 0.5, 0.0718], ["N", 0.6667, 0.8333, 0.0718], ["N", 0.5, 0.0, 0.0718], ["N", 0.6667, 0.3333, 0.0718], ["N", 0.8333, 0.6667, 0.0718], ["N", 0.8333, 0.1667, 0.0718], ["Ga", 0.0, 0.5, 0.1152], ["Ga", 0.1667, 0.8333, 0.1152], ["Ga", 0.0, 0.0, 0.1152], ["Ga", 0.1667, 0.3333, 0.1152], ["Ga", 0.3333, 0.6667, 0.1152], ["Ga", 0.3333, 0.1667, 0.1152], ["Ga", 0.5, 0.5, 0.1152], ["Ga", 0.6667, 0.8333, 0.1152], ["Ga", 0.5, 0.0, 0.1152], ["Ga", 0.6667, 0.3333, 0.1152], ["Ga", 0.8333, 0.6667, 0.1152], ["Ga", 0.8333, 0.1667, 0.1152], ["N", 0.1667, 0.6667, 0.1294], ["N", 0.3333, 1.0, 0.1294], ["N", 0.1667, 0.1667, 0.1294], ["N", 0.3333, 0.5, 0.1294], ["N", 0.5, 0.8333, 0.1294], ["N", 0.5, 0.3333, 0.1294], ["N", 0.6667, 0.6667, 0.1294], ["N", 0.8333, 1.0, 0.1294], ["N", 0.6667, 0.1667, 0.1294], ["N", 0.8333, 0.5, 0.1294], ["N", 0.0, 0.8333, 0.1294], ["N", 1.0, 0.3333, 0.1294], ["Ga", 0.1667, 0.6667, 0.1728], ["Ga", 0.3333, 1.0, 0.1728], ["Ga", 0.1667, 0.1667, 0.1728], ["Ga", 0.3333, 0.5, 0.1728], ["Ga", 0.5, 0.8333, 0.1728], ["Ga", 0.5, 0.3333, 0.1728], ["Ga", 0.6667, 0.6667, 0.1728], ["Ga", 0.8333, 1.0, 0.1728], ["Ga", 0.6667, 0.1667, 0.1728], ["Ga", 0.8333, 0.5, 0.1728], ["Ga", 0.0, 0.8333, 0.1728], ["Ga", 1.0, 0.3333, 0.1728], ["N", 0.0, 0.5, 0.187], ["N", 0.1667, 0.8333, 0.187], ["N", 0.0, 0.0, 0.187], ["N", 0.1667, 0.3333, 0.187], ["N", 0.3333, 0.6667, 0.187], ["N", 0.3333, 0.1667, 0.187], ["N", 0.5, 0.5, 0.187], ["N", 0.6667, 0.8333, 0.187], ["N", 0.5, 0.0, 0.187], ["N", 0.6667, 0.3333, 0.187], ["N", 0.8333, 0.6667, 0.187], ["N", 0.8333, 0.1667, 0.187], ["Ga", 0.0, 0.5, 0.2304], ["Ga", 0.1667, 0.8333, 0.2304], ["Ga", 0.0, 0.0, 0.2304], ["Ga", 0.1667, 0.3333, 0.2304], ["Ga", 0.3333, 0.6667, 0.2304], ["Ga", 0.3333, 0.1667, 0.2304], ["Ga", 0.5, 0.5, 0.2304], ["Ga", 0.6667, 0.8333, 0.2304], ["Ga", 0.5, 0.0, 0.2304], ["Ga", 0.6667, 0.3333, 0.2304], ["Ga", 0.8333, 0.6667, 0.2304], ["Ga", 0.8333, 0.1667, 0.2304], ["N", 0.1667, 0.6667, 0.2446], ["N", 0.3333, 1.0, 0.2446], ["N", 0.1667, 0.1667, 0.2446], ["N", 0.3333, 0.5, 0.2446], ["N", 0.5, 0.8333, 0.2446], ["N", 0.5, 0.3333, 0.2446], ["N", 0.6667, 0.6667, 0.2446], ["N", 0.8333, 1.0, 0.2446], ["N", 0.6667, 0.1667, 0.2446], ["N", 0.8333, 0.5, 0.2446], ["N", 0.0, 0.8333, 0.2446], ["N", 1.0, 0.3333, 0.2446], ["H", 0.3333, 1.0, 0.2673], ["H", 0.1667, 0.1667, 0.2673], ["H", 0.3333, 0.5, 0.2673], ["H", 0.5, 0.8333, 0.2673], ["H", 0.6667, 0.6667, 0.2673], ["H", 0.6667, 0.1667, 0.2673], ["H", 0.8333, 0.5, 0.2673], ["H", 0.0, 0.8333, 0.2673], ["H", 1.0, 0.3333, 0.2673], ["O", 0.1481, 0.8183, 0.9579], ["Zr", 0.5343, 0.1357, 0.9334], ["Zr", 0.9753, 0.8066, 0.9327], ["O", 0.224, 0.9395, 0.7254], ["Zr", 0.7456, 0.4705, 0.9289], ["O", 0.5516, 0.3442, 0.9138], ["O", 0.5029, 0.5116, 0.9583], ["Zr", 0.2621, 0.1769, 0.8087], ["O", 0.369, 0.68, 0.6619], ["O", 0.8529, 0.6898, 0.661], ["O", 0.7919, 0.6561, 0.9107], ["O", 0.0079, 0.5222, 0.6621], ["Er", 0.0329, 0.3153, 0.8121], ["N", 0.6283, 0.8114, 0.8972], ["Zr", 0.3576, 0.4317, 0.8639], ["N", 0.2988, 0.7848, 0.7792], ["O", 0.727, 0.6155, 0.7808], ["Zr", 0.998, 0.5624, 0.8726], ["O", 0.3472, 0.8155, 0.7059], ["O", 0.1383, 0.333, 0.6637], ["O", 0.0031, 0.9924, 0.7172], ["O", 0.9652, 0.9562, 0.9573], ["Zr", 0.8123, 0.2101, 0.8736], ["Zr", 0.0661, 0.11, 0.873], ["O", 0.0541, 0.8184, 0.7869], ["N", 0.8961, 0.1009, 0.849], ["Zr", 0.5317, 0.8231, 0.694], ["Zr", 0.6579, 0.6968, 0.7456], ["O", 0.8182, 0.1714, 0.6634], ["O", 0.4746, 0.1649, 0.7094], ["N", 0.3794, 0.8961, 0.8481], ["Zr", 0.0367, 0.3451, 0.9362], ["O", 0.1188, 0.5083, 0.9055], ["O", 0.0386, 0.0775, 0.7917], ["O", 0.4319, 0.2993, 0.841], ["O", 0.4793, 0.6611, 0.7226], ["Zr", 0.5469, 0.4716, 0.8082], ["O", 0.2463, 0.2555, 0.8952], ["O", 0.6813, 0.1101, 0.9089], ["O", 0.9111, 0.1887, 0.7219], ["O", 0.2031, 0.5284, 0.7234], ["Er", 0.7983, 0.9929, 0.9282], ["O", 0.0694, 0.7232, 0.9039], ["O", 0.8403, 0.5851, 0.8543], ["O", 0.5327, 0.4559, 0.7336], ["O", 0.0822, 0.6743, 0.8326], ["O", 0.6109, 0.0209, 0.7173], ["Zr", 0.2376, 0.857, 0.8152], ["Zr", 0.1957, 0.6839, 0.9336], ["O", 0.9846, 0.0195, 0.6625], ["Zr", 0.1329, 0.6127, 0.7575], ["O", 0.6347, 0.1741, 0.8498], ["N", 0.8207, 0.1729, 0.7907], ["Zr", 0.8371, 0.9685, 0.8127], ["Zr", 0.8718, 0.5487, 0.6885], ["O", 0.0333, 0.5056, 0.9593], ["O", 0.8431, 0.4028, 0.901], ["O", 0.9449, 0.5379, 0.7769], ["Zr", 0.0523, 0.1896, 0.6949], ["Zr", 0.6868, 0.1936, 0.689], ["O", 0.681, 0.3163, 0.9604], ["Zr", 0.1949, 0.6291, 0.6873], ["Er", 0.7322, 0.444, 0.7544], ["N", 0.3595, 0.3663, 0.7878], ["Zr", 0.415, 0.0967, 0.8594], ["O", 0.1779, 0.8135, 0.6618], ["Zr", 0.5023, 0.6906, 0.9321], ["Zr", 0.3743, 0.3358, 0.9328], ["O", 0.5085, 0.0127, 0.6638], ["Zr", 0.8968, 0.6462, 0.8115], ["Zr", 0.8518, 0.8458, 0.6874], ["O", 0.9515, 0.3838, 0.8486], ["O", 0.3707, 0.7556, 0.909], ["O", 0.6929, 0.3985, 0.8055], ["O", 0.5585, 0.9975, 0.7757], ["N", 0.2756, 0.1073, 0.7665], ["O", 0.3911, 0.0608, 0.9015], ["O", 0.6586, 0.8274, 0.9597], ["O", 0.0441, 0.6373, 0.7158], ["O", 0.6783, 0.8288, 0.6624], ["Zr", 0.4603, 0.7834, 0.8679], ["O", 0.486, 0.4592, 0.6647], ["O", 0.803, 0.6685, 0.7179], ["Zr", 0.4318, 0.327, 0.6969], ["O", 0.3295, 0.5918, 0.8518], ["O", 0.594, 0.2271, 0.7615], ["O", 0.1713, 0.4665, 0.7771], ["O", 0.3719, 0.1823, 0.958], ["O", 0.8749, 0.184, 0.9592], ["O", 0.3158, 0.149, 0.6647], ["Zr", 0.3167, 0.978, 0.6858], ["Zr", 0.6488, 0.1904, 0.8036], ["N", 0.7155, 0.8769, 0.7733], ["O", 0.1939, 0.3343, 0.9566], ["O", 0.9511, 0.9289, 0.8971], ["O", 0.7246, 0.8685, 0.7165], ["O", 0.178, 0.2797, 0.8401], ["O", 0.4097, 0.0844, 0.8078], ["O", 0.336, 0.6624, 0.9611], ["O", 0.5576, 0.5708, 0.8457], ["O", 0.8556, 0.6381, 0.961], ["O", 0.6144, 0.8561, 0.8308], ["Er", 0.7515, 0.7327, 0.8705], ["O", 0.2513, 0.2975, 0.7171], ["Zr", 0.3309, 0.4637, 0.7508], ["Zr", 0.7566, 0.0574, 0.7509], ["Zr", 0.5056, 0.807, 0.7931], ["O", 0.7897, 0.3746, 0.7142], ["O", 0.1987, 0.0358, 0.847], ["O", 0.8625, 0.8101, 0.8269], ["O", 0.689, 0.3571, 0.6635], ["Zr", 0.0877, 0.9672, 0.7559], ["O", 0.9672, 0.1978, 0.9028], ["Zr", 0.412, 0.0468, 0.7533], ["O", 0.4253, 0.5146, 0.9048], ["O", 0.4971, 0.9892, 0.9609], ["O", 0.4902, 0.6252, 0.7784]]}, "structure_after_r2scan": {"lattice_angstrom": [[9.567, 5.524, 0.0], [-9.567, 5.524, 0.0], [0.0, 0.0, 45.08]], "sites_fractional": [["Ga", 0.9994, 0.5038, 0.6222], ["Ga", 0.1652, 0.8325, 0.621], ["Ga", 0.9998, 0.0076, 0.6222], ["Ga", 0.1643, 0.3372, 0.6234], ["Ga", 0.3378, 0.671, 0.6225], ["Ga", 0.331, 0.1718, 0.6215], ["Ga", 0.4988, 0.4987, 0.6249], ["Ga", 0.666, 0.8357, 0.6216], ["Ga", 0.5034, 0.0058, 0.6225], ["Ga", 0.6702, 0.3396, 0.6225], ["Ga", 0.8341, 0.6739, 0.6203], ["Ga", 0.8338, 0.1701, 0.623], ["N", 0.1688, 0.6673, 0.608], ["N", 0.3339, 0.0034, 0.6087], ["N", 0.1654, 0.1718, 0.6079], ["N", 0.3344, 0.5022, 0.6094], ["N", 0.501, 0.8385, 0.6081], ["N", 0.5014, 0.3353, 0.6085], ["N", 0.6626, 0.6664, 0.6084], ["N", 0.8318, 0.0032, 0.6078], ["N", 0.6684, 0.1717, 0.6083], ["N", 0.8354, 0.5069, 0.6077], ["N", 0.0024, 0.8411, 0.6079], ["N", 0.9982, 0.3375, 0.6084], ["Ga", 0.167, 0.6662, 0.5648], ["Ga", 0.334, 0.0008, 0.5651], ["Ga", 0.1663, 0.1675, 0.5648], ["Ga", 0.3336, 0.5, 0.5656], ["Ga", 0.5, 0.8341, 0.5648], ["Ga", 0.5006, 0.334, 0.5652], ["Ga", 0.6651, 0.6659, 0.565], ["Ga", 0.8331, 0.0007, 0.5648], ["Ga", 0.6672, 0.1674, 0.5651], ["Ga", 0.8337, 0.5005, 0.5646], ["Ga", 0.0006, 0.8349, 0.5646], ["Ga", 0.9998, 0.3337, 0.5651], ["N", 0.0, 0.5, 0.5506], ["N", 0.1667, 0.8333, 0.5506], ["N", 0.0, 0.0, 0.5506], ["N", 0.1667, 0.3333, 0.5506], ["N", 0.3333, 0.6667, 0.5506], ["N", 0.3333, 0.1667, 0.5506], ["N", 0.5, 0.5, 0.5506], ["N", 0.6667, 0.8333, 0.5506], ["N", 0.5, 0.0, 0.5506], ["N", 0.6667, 0.3333, 0.5506], ["N", 0.8333, 0.6667, 0.5506], ["N", 0.8333, 0.1667, 0.5506], ["Ga", 0.0, 0.5, 0.5072], ["Ga", 0.1667, 0.8333, 0.5072], ["Ga", 0.0, 0.0, 0.5072], ["Ga", 0.1667, 0.3333, 0.5072], ["Ga", 0.3333, 0.6667, 0.5072], ["Ga", 0.3333, 0.1667, 0.5072], ["Ga", 0.5, 0.5, 0.5072], ["Ga", 0.6667, 0.8333, 0.5072], ["Ga", 0.5, 0.0, 0.5072], ["Ga", 0.6667, 0.3333, 0.5072], ["Ga", 0.8333, 0.6667, 0.5072], ["Ga", 0.8333, 0.1667, 0.5072], ["N", 0.1667, 0.6667, 0.493], ["N", 0.3333, 1.0, 0.493], ["N", 0.1667, 0.1667, 0.493], ["N", 0.3333, 0.5, 0.493], ["N", 0.5, 0.8333, 0.493], ["N", 0.5, 0.3333, 0.493], ["N", 0.6667, 0.6667, 0.493], ["N", 0.8333, 1.0, 0.493], ["N", 0.6667, 0.1667, 0.493], ["N", 0.8333, 0.5, 0.493], ["N", 0.0, 0.8333, 0.493], ["N", 1.0, 0.3333, 0.493], ["Ga", 0.1667, 0.6667, 0.4496], ["Ga", 0.3333, 1.0, 0.4496], ["Ga", 0.1667, 0.1667, 0.4496], ["Ga", 0.3333, 0.5, 0.4496], ["Ga", 0.5, 0.8333, 0.4496], ["Ga", 0.5, 0.3333, 0.4496], ["Ga", 0.6667, 0.6667, 0.4496], ["Ga", 0.8333, 1.0, 0.4496], ["Ga", 0.6667, 0.1667, 0.4496], ["Ga", 0.8333, 0.5, 0.4496], ["Ga", 0.0, 0.8333, 0.4496], ["Ga", 1.0, 0.3333, 0.4496], ["N", 0.0, 0.5, 0.4354], ["N", 0.1667, 0.8333, 0.4354], ["N", 0.0, 0.0, 0.4354], ["N", 0.1667, 0.3333, 0.4354], ["N", 0.3333, 0.6667, 0.4354], ["N", 0.3333, 0.1667, 0.4354], ["N", 0.5, 0.5, 0.4354], ["N", 0.6667, 0.8333, 0.4354], ["N", 0.5, 0.0, 0.4354], ["N", 0.6667, 0.3333, 0.4354], ["N", 0.8333, 0.6667, 0.4354], ["N", 0.8333, 0.1667, 0.4354], ["Ga", 0.0, 0.5, 0.3919], ["Ga", 0.1667, 0.8333, 0.3919], ["Ga", 0.0, 0.0, 0.3919], ["Ga", 0.1667, 0.3333, 0.3919], ["Ga", 0.3333, 0.6667, 0.3919], ["Ga", 0.3333, 0.1667, 0.3919], ["Ga", 0.5, 0.5, 0.3919], ["Ga", 0.6667, 0.8333, 0.3919], ["Ga", 0.5, 0.0, 0.3919], ["Ga", 0.6667, 0.3333, 0.3919], ["Ga", 0.8333, 0.6667, 0.3919], ["Ga", 0.8333, 0.1667, 0.3919], ["N", 0.1667, 0.6667, 0.3777], ["N", 0.3333, 1.0, 0.3777], ["N", 0.1667, 0.1667, 0.3777], ["N", 0.3333, 0.5, 0.3777], ["N", 0.5, 0.8333, 0.3777], ["N", 0.5, 0.3333, 0.3777], ["N", 0.6667, 0.6667, 0.3777], ["N", 0.8333, 1.0, 0.3777], ["N", 0.6667, 0.1667, 0.3777], ["N", 0.8333, 0.5, 0.3777], ["N", 0.0, 0.8333, 0.3777], ["N", 1.0, 0.3333, 0.3777], ["H", 0.3333, 1.0, 0.3551], ["H", 0.1667, 0.1667, 0.3551], ["H", 0.3333, 0.5, 0.3551], ["H", 0.5, 0.8333, 0.3551], ["H", 0.6667, 0.6667, 0.3551], ["H", 0.6667, 0.1667, 0.3551], ["H", 0.8333, 0.5, 0.3551], ["H", 0.0, 0.8333, 0.3551], ["H", 1.0, 0.3333, 0.3551], ["Ga", 0.0022, 0.4991, 0.0006], ["Ga", 0.1638, 0.8318, 0.9991], ["Ga", 0.9935, 0.9926, 0.9978], ["Ga", 0.1701, 0.3307, 0.9996], ["Ga", 0.3323, 0.6637, 0.0016], ["Ga", 0.336, 0.1642, 0.9993], ["Ga", 0.5016, 0.5, 0.9995], ["Ga", 0.6654, 0.8307, 1.0], ["Ga", 0.4981, 0.9937, 0.0016], ["Ga", 0.6675, 0.3284, 0.0009], ["Ga", 0.8341, 0.6599, 0.0008], ["Ga", 0.8354, 0.166, 0.9997], ["N", 0.1665, 0.6674, 0.0144], ["N", 0.3305, 0.9967, 0.0141], ["N", 0.1645, 0.1603, 0.0123], ["N", 0.3337, 0.4965, 0.0144], ["N", 0.4995, 0.8285, 0.0153], ["N", 0.5015, 0.333, 0.014], ["N", 0.6685, 0.6648, 0.0137], ["N", 0.8322, 0.9979, 0.0138], ["N", 0.6676, 0.1623, 0.0145], ["N", 0.8343, 0.4941, 0.0149], ["N", 0.9981, 0.8306, 0.0141], ["N", 0.0041, 0.3324, 0.014], ["Ga", 0.1666, 0.6673, 0.0576], ["Ga", 0.3324, 0.9995, 0.0574], ["Ga", 0.166, 0.1653, 0.0566], ["Ga", 0.3333, 0.4993, 0.0576], ["Ga", 0.5003, 0.8328, 0.058], ["Ga", 0.5002, 0.3336, 0.0573], ["Ga", 0.6668, 0.6665, 0.0572], ["Ga", 0.8334, 0.9998, 0.0571], ["Ga", 0.6673, 0.1662, 0.0576], ["Ga", 0.8336, 0.4992, 0.0578], ["Ga", 0.0001, 0.8335, 0.0572], ["Ga", 0.0007, 0.3333, 0.0573], ["N", 0.0, 0.5, 0.0718], ["N", 0.1667, 0.8333, 0.0718], ["N", 0.0, 0.0, 0.0718], ["N", 0.1667, 0.3333, 0.0718], ["N", 0.3333, 0.6667, 0.0718], ["N", 0.3333, 0.1667, 0.0718], ["N", 0.5, 0.5, 0.0718], ["N", 0.6667, 0.8333, 0.0718], ["N", 0.5, 0.0, 0.0718], ["N", 0.6667, 0.3333, 0.0718], ["N", 0.8333, 0.6667, 0.0718], ["N", 0.8333, 0.1667, 0.0718], ["Ga", 0.0, 0.5, 0.1152], ["Ga", 0.1667, 0.8333, 0.1152], ["Ga", 0.0, 0.0, 0.1152], ["Ga", 0.1667, 0.3333, 0.1152], ["Ga", 0.3333, 0.6667, 0.1152], ["Ga", 0.3333, 0.1667, 0.1152], ["Ga", 0.5, 0.5, 0.1152], ["Ga", 0.6667, 0.8333, 0.1152], ["Ga", 0.5, 0.0, 0.1152], ["Ga", 0.6667, 0.3333, 0.1152], ["Ga", 0.8333, 0.6667, 0.1152], ["Ga", 0.8333, 0.1667, 0.1152], ["N", 0.1667, 0.6667, 0.1294], ["N", 0.3333, 1.0, 0.1294], ["N", 0.1667, 0.1667, 0.1294], ["N", 0.3333, 0.5, 0.1294], ["N", 0.5, 0.8333, 0.1294], ["N", 0.5, 0.3333, 0.1294], ["N", 0.6667, 0.6667, 0.1294], ["N", 0.8333, 1.0, 0.1294], ["N", 0.6667, 0.1667, 0.1294], ["N", 0.8333, 0.5, 0.1294], ["N", 0.0, 0.8333, 0.1294], ["N", 1.0, 0.3333, 0.1294], ["Ga", 0.1667, 0.6667, 0.1728], ["Ga", 0.3333, 1.0, 0.1728], ["Ga", 0.1667, 0.1667, 0.1728], ["Ga", 0.3333, 0.5, 0.1728], ["Ga", 0.5, 0.8333, 0.1728], ["Ga", 0.5, 0.3333, 0.1728], ["Ga", 0.6667, 0.6667, 0.1728], ["Ga", 0.8333, 1.0, 0.1728], ["Ga", 0.6667, 0.1667, 0.1728], ["Ga", 0.8333, 0.5, 0.1728], ["Ga", 0.0, 0.8333, 0.1728], ["Ga", 1.0, 0.3333, 0.1728], ["N", 0.0, 0.5, 0.187], ["N", 0.1667, 0.8333, 0.187], ["N", 0.0, 0.0, 0.187], ["N", 0.1667, 0.3333, 0.187], ["N", 0.3333, 0.6667, 0.187], ["N", 0.3333, 0.1667, 0.187], ["N", 0.5, 0.5, 0.187], ["N", 0.6667, 0.8333, 0.187], ["N", 0.5, 0.0, 0.187], ["N", 0.6667, 0.3333, 0.187], ["N", 0.8333, 0.6667, 0.187], ["N", 0.8333, 0.1667, 0.187], ["Ga", 0.0, 0.5, 0.2304], ["Ga", 0.1667, 0.8333, 0.2304], ["Ga", 0.0, 0.0, 0.2304], ["Ga", 0.1667, 0.3333, 0.2304], ["Ga", 0.3333, 0.6667, 0.2304], ["Ga", 0.3333, 0.1667, 0.2304], ["Ga", 0.5, 0.5, 0.2304], ["Ga", 0.6667, 0.8333, 0.2304], ["Ga", 0.5, 0.0, 0.2304], ["Ga", 0.6667, 0.3333, 0.2304], ["Ga", 0.8333, 0.6667, 0.2304], ["Ga", 0.8333, 0.1667, 0.2304], ["N", 0.1667, 0.6667, 0.2446], ["N", 0.3333, 1.0, 0.2446], ["N", 0.1667, 0.1667, 0.2446], ["N", 0.3333, 0.5, 0.2446], ["N", 0.5, 0.8333, 0.2446], ["N", 0.5, 0.3333, 0.2446], ["N", 0.6667, 0.6667, 0.2446], ["N", 0.8333, 1.0, 0.2446], ["N", 0.6667, 0.1667, 0.2446], ["N", 0.8333, 0.5, 0.2446], ["N", 0.0, 0.8333, 0.2446], ["N", 1.0, 0.3333, 0.2446], ["H", 0.3333, 1.0, 0.2673], ["H", 0.1667, 0.1667, 0.2673], ["H", 0.3333, 0.5, 0.2673], ["H", 0.5, 0.8333, 0.2673], ["H", 0.6667, 0.6667, 0.2673], ["H", 0.6667, 0.1667, 0.2673], ["H", 0.8333, 0.5, 0.2673], ["H", 0.0, 0.8333, 0.2673], ["H", 1.0, 0.3333, 0.2673], ["O", 0.1351, 0.8128, 0.9578], ["Zr", 0.5232, 0.1326, 0.9337], ["Zr", 0.9595, 0.8022, 0.9322], ["O", 0.2109, 0.9795, 0.721], ["Zr", 0.7313, 0.4678, 0.9275], ["O", 0.5366, 0.3368, 0.9135], ["O", 0.4927, 0.5085, 0.9582], ["Zr", 0.2467, 0.1737, 0.8096], ["O", 0.3525, 0.6903, 0.6638], ["O", 0.8433, 0.6964, 0.6612], ["O", 0.7702, 0.6541, 0.9111], ["O", 0.0032, 0.5336, 0.6637], ["Er", 0.0084, 0.3057, 0.8122], ["N", 0.6137, 0.8111, 0.8966], ["Zr", 0.3351, 0.43, 0.8642], ["N", 0.2755, 0.7714, 0.7792], ["O", 0.698, 0.6096, 0.7796], ["Zr", 0.9871, 0.5636, 0.8706], ["O", 0.3376, 0.8415, 0.7089], ["O", 0.1365, 0.3252, 0.6633], ["O", 0.9717, 0.0027, 0.7192], ["O", 0.9551, 0.9524, 0.9575], ["Zr", 0.7961, 0.2095, 0.874], ["Zr", 0.0487, 0.1063, 0.8728], ["O", 0.0154, 0.7818, 0.7798], ["N", 0.8774, 0.0958, 0.8488], ["Zr", 0.5167, 0.8327, 0.6945], ["Zr", 0.6305, 0.6933, 0.7449], ["O", 0.8314, 0.1741, 0.6642], ["O", 0.4676, 0.1806, 0.7083], ["N", 0.3497, 0.8853, 0.847], ["Zr", 0.0265, 0.34, 0.9356], ["O", 0.1053, 0.503, 0.9051], ["O", 0.0188, 0.0641, 0.7901], ["O", 0.4065, 0.3114, 0.8403], ["O", 0.4529, 0.6663, 0.723], ["Zr", 0.5168, 0.4739, 0.8074], ["O", 0.2273, 0.2539, 0.8959], ["O", 0.6723, 0.1083, 0.91], ["O", 0.8689, 0.1953, 0.7195], ["O", 0.1751, 0.5373, 0.7246], ["Er", 0.7855, 0.9899, 0.9272], ["O", 0.0502, 0.7146, 0.904], ["O", 0.823, 0.5803, 0.8551], ["O", 0.5138, 0.4597, 0.7323], ["O", 0.0588, 0.6792, 0.8301], ["O", 0.5913, 0.0304, 0.7189], ["Zr", 0.2179, 0.8638, 0.8108], ["Zr", 0.181, 0.6781, 0.9331], ["O", 0.9767, 0.0165, 0.6632], ["Zr", 0.0935, 0.6055, 0.7594], ["O", 0.6172, 0.1696, 0.8518], ["N", 0.7953, 0.1644, 0.792], ["Zr", 0.8112, 0.9605, 0.8132], ["Zr", 0.8547, 0.5537, 0.6892], ["O", 0.0259, 0.5003, 0.9595], ["O", 0.8311, 0.4018, 0.9], ["O", 0.9008, 0.5104, 0.7772], ["Zr", 0.0187, 0.1886, 0.6934], ["Zr", 0.7006, 0.2034, 0.6915], ["O", 0.6724, 0.3177, 0.96], ["Zr", 0.1818, 0.6524, 0.6898], ["Er", 0.6923, 0.433, 0.7546], ["N", 0.3327, 0.3488, 0.7844], ["Zr", 0.3905, 0.0798, 0.8609], ["O", 0.1751, 0.8251, 0.6619], ["Zr", 0.491, 0.6899, 0.9315], ["Zr", 0.3618, 0.333, 0.9325], ["O", 0.5106, 0.0186, 0.6643], ["Zr", 0.865, 0.6309, 0.811], ["Zr", 0.8323, 0.8479, 0.6884], ["O", 0.9363, 0.3821, 0.8476], ["O", 0.356, 0.7518, 0.9086], ["O", 0.6627, 0.3989, 0.8064], ["O", 0.5337, 0.994, 0.776], ["N", 0.2456, 0.0331, 0.7762], ["O", 0.3734, 0.0479, 0.9038], ["O", 0.6494, 0.8273, 0.9592], ["O", 0.0255, 0.6533, 0.7168], ["O", 0.6638, 0.8325, 0.6627], ["Zr", 0.4421, 0.7807, 0.8672], ["O", 0.4868, 0.4664, 0.6651], ["O", 0.7832, 0.6756, 0.7175], ["Zr", 0.4071, 0.3311, 0.697], ["O", 0.3078, 0.5902, 0.8515], ["O", 0.557, 0.2198, 0.763], ["O", 0.1378, 0.4558, 0.7774], ["O", 0.363, 0.1834, 0.9586], ["O", 0.8664, 0.1787, 0.9591], ["O", 0.3114, 0.1621, 0.6627], ["Zr", 0.3149, 0.9991, 0.6834], ["Zr", 0.6211, 0.1912, 0.8055], ["N", 0.6876, 0.8692, 0.7737], ["O", 0.1834, 0.3311, 0.9569], ["O", 0.9305, 0.9244, 0.8972], ["O", 0.7005, 0.8703, 0.7166], ["O", 0.155, 0.2756, 0.8399], ["O", 0.4085, 0.1041, 0.8145], ["O", 0.3256, 0.6619, 0.9608], ["O", 0.5385, 0.5765, 0.8456], ["O", 0.8434, 0.6336, 0.9605], ["O", 0.5938, 0.8557, 0.8307], ["Er", 0.7332, 0.7276, 0.8706], ["O", 0.2252, 0.3011, 0.7178], ["Zr", 0.2971, 0.4618, 0.7512], ["Zr", 0.7335, 0.0549, 0.7528], ["Zr", 0.4803, 0.8013, 0.7933], ["O", 0.774, 0.3849, 0.7161], ["O", 0.1793, 0.0377, 0.849], ["O", 0.8402, 0.8019, 0.8264], ["O", 0.7036, 0.3595, 0.663], ["Zr", 0.0616, 0.9542, 0.756], ["O", 0.9501, 0.192, 0.9025], ["Zr", 0.3979, 0.0357, 0.7487], ["O", 0.4107, 0.511, 0.9051], ["O", 0.4875, 0.9886, 0.9616], ["O", 0.4611, 0.6156, 0.7792]]}, "definitions": "The barrier for holes is the channel's valence edge less the insulator's, and that for electrons is the insulator's conduction edge less the channel's. By our own rule, the glass's valence edge passes over one filled level for every 20 anions, which in oxides usually puts it 0.2 to 0.7 eV under the highest, and with nitrogen can put it further. Its conduction edge passes over up to as many empty levels that are spread over fewer than ten atoms.", "run_times": ["r²SCAN and HSE06 on the channel's crystal in our DFT code (4 atoms): 11 s on 16 vCPUs (Intel Xeon).", "melt, quench and vibrations of the glass with PET-MAD, 6 runs (100 atoms): 1,784 to 2,529 s each on 4 vCPUs (AMD EPYC).", "r²SCAN relaxation of the glass in our DFT code, 6 runs (100 atoms): 247 to 504 s each on 16 vCPUs (AMD EPYC, Intel Xeon).", "levels of the glass in our DFT code, once with HSE06 and twice with dielectric-dependent PBE0, 6 runs (100 atoms): 262 to 524 s each on 16 vCPUs (AMD EPYC, Intel Xeon).", "melt and quench of the insulator on the channel with PET-MAD, 10 runs (285 atoms): 792 to 3,002 s each on 16 vCPUs (AMD EPYC, Intel Xeon).", "r²SCAN relaxation of the stack in our DFT code, 10 runs (375 atoms): 328 to 836 s each on 16 vCPUs (AMD EPYC, Intel Xeon)."]}